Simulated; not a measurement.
{"formula": "Ca2NiCoN2", "space_group": "P4_2/mnm", "property": "band gap", "method": {"name": "HSE06, without phonons or spin–orbit coupling", "program": "dft", "known_error": "In our tests on 44 magnetic insulators of 3d metals, HSE06 missed the measured gap, mostly an edge of absorption, by 0.7 eV on average, and was usually too wide."}, "notes": ["The least direct gap is taken within one spin.", "HSE06 can open a false gap in a magnetic chalcogenide, pnictide or intermetallic compound of V, Cr, Fe, Co or Ni that is really a metal, or make a real gap far too wide: in one of our tests three times the measured one.", "The remaining notes are on the crystal's structure and ground state.", "r²SCAN can give a metal moments that are too large, or that the real one lacks, and can choose the wrong order."], "caution": "The crystal's structure or ground state is in some doubt; see the notes after the results.", "values": {"band_gap_eV": 0.82, "gap_type": "between opposite spins", "valence_top_at": "Γ", "conduction_bottom_at": "Γ", "least_direct_gap_eV": 0.84, "least_direct_gap_at": "Γ"}, "structure": {"cell": {"a": 5.002, "c": 7.053}, "sites": [["Ca", "4d", 0, 0.5, 0.25], ["Ni", "2a", 0, 0, 0], ["Co", "2b", 0, 0, 0.5], ["N", "4f", 0.2528, 0.2528, 0]], "relaxed_in": "r²SCAN", "starting_structure": "a calculated one, made by putting other elements into a structure from the Materials Project or the Crystallography Open Database and relaxing it with the learned potential PET-OMat"}, "ground_state": {"method": "r²SCAN", "program": "dft", "energy_above_hull_meV_per_atom": 9, "band_gap_eV": 0.0, "magnetic_order": "ferrimagnetic"}, "notes_on_the_results": {"notes": ["The valence top is in the minority spin, and the conduction bottom in the other.", "The structure was relaxed as a metal's, since r²SCAN leaves it no gap.", "The remaining notes are on the crystal's structure and ground state.", "Without a U, r²SCAN may turn an insulating nitride with moments into a metal: in our tests HSE06 opened a gap of over 0.3 eV in 12 of 40 such metals."]}, "run_times": {"this_property": ["HSE06 single point with band energies, 3 runs (12 atoms, 108 k-points, spin-polarised): from 57 s (bands at 3 k-points) to 1.7 min (bands at 11 k-points) on 16 vCPUs, summing to 3.8 min.", "PBEsol+U single point, 3 runs (12 atoms, 18 k-points, spin-polarised): 5 to 8 s each on 4 vCPUs, summing to 19 s.", "PBEsol+U search for the lowest filling of the orbitals (12 atoms, 18 k-points, spin-polarised, light settings): 27 s on 4 vCPUs (Intel Xeon Platinum 8488C).", "PBEsol+U single point (12 atoms, 18 k-points, spin-polarised): 7 s on 4 vCPUs (Intel Xeon 6975P-C).", "Together these used 64 vCPU-minutes."]}}